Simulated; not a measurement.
{"formula": "Ca2AgZn2", "space_group": "C2/c", "property": "relaxed structure and formation energy", "method": {"name": "r²SCAN", "program": "dft", "known_error": "On alloys and other crystals with few anions or none in our tests, it missed measured formation enthalpies by 0.05 eV per atom and volumes by 1.5% on average. Its competing phases and elements may have used any of our builds. Put on one zero, their energies agreed within 0.13 meV per atom in nine of ten, but about one magnetic run in fifty ended in another state."}, "notes": ["A learned potential took the relaxation's first steps, and DFT finished it. No distortion of lower symmetry was looked for, except any that an order of spins or orbitals brings, so the crystal may be unstable against one.", "The hull is built from a list of measured and predicted phases of these elements, in the same method. Most of those were relaxed by a learned potential and then loosely by DFT, which in a few left the potential's cell as it was.", "In our tests the cohesive energies of 22 transition metals missed by 0.4 eV per atom on average, and a compound carries its elements' errors in proportion.", "The states at the Fermi level are averaged over about 0.1 eV.", "The formation energy is relative to fcc Ca, fcc Ag and hcp Zn.", "Our list of phases has no other structure of this formula, so none was compared."], "values": {"formation_energy_eV_per_atom": -0.268, "energy_above_hull_meV_per_atom": 45, "cohesive_energy_eV_per_atom": 2.26, "band_gap_eV": 0.0, "states_at_fermi_level_per_eV_per_atom": 0.66, "unenhanced_sommerfeld_coefficient_mJ_per_K2_per_mol_of_atoms": 1.56, "density_g_per_cm3": 4.6, "volume_Å3_per_atom": 23.04, "magnetic_order": "none", "dimensions_of_bonding": 3, "is_polar": false, "nearest_neighbours_Å": {"Zn–Zn": 2.63, "Ag–Zn": 2.67, "Ca–Zn": 3.11}, "neighbours": {"Ca": "6 Zn at 3.11 to 3.22 Å, 4 Ag at 3.37 to 3.55 Å and 5 Ca at 3.66 to 3.75 Å", "Ag": "4 Zn (2 at 2.67 and 2 at 2.71 Å) and 8 Ca at 3.37 to 3.55 Å [icosahedron]", "Zn": "2 Zn at 2.63 and 3.09 Å, 2 Ag at 2.67 and 2.71 Å and 6 Ca at 3.11 to 3.22 Å"}, "lowest_mixture_of_other_formulas": [{"formula": "CaZn2", "space_group": "Imma", "share_of_atoms": 0.6, "formation_energy_eV_per_atom": -0.318, "structure_is_from": "the Materials Project"}, {"formula": "CaAg", "space_group": "Cmcm", "share_of_atoms": 0.4, "formation_energy_eV_per_atom": -0.306, "structure_is_from": "the Materials Project"}], "energy_above_that_mixture_meV_per_atom": 45}, "structure": {"cell": {"a": 9.848, "b": 5.841, "c": 8.211, "beta": 102.74}, "sites": [["Ca", "8f", 0.1489, 0.1331, 0.15], ["Ag", "4e", 0, 0.6372, 0.25], ["Zn", "8f", 0.1352, 0.3644, 0.5014]], "relaxed_in": "r²SCAN", "before_relaxation": {"source": "a calculated one from the Alexandria database", "space_group": "C2/c", "cell": {"a": 10.185, "b": 5.913, "c": 8.077, "beta": 103.3}, "sites": [["Ca", "8f", 0.148, 0.1322, 0.1475], ["Ag", "4e", 0, 0.6499, 0.25], ["Zn", "8f", 0.1363, 0.3635, 0.5]]}}, "notes_on_the_results": {"notes": ["No lower state came from starting with parallel or opposed spins."]}, "run_times": {"relaxation_and_ground_state": ["The learned potential PET-MAD, first guess at the structure, which DFT may not use (10 atoms): 15 s on 4 vCPUs (AMD EPYC).", "r²SCAN single point, 2 runs (10 atoms): 12 s (144 k-points, light settings) and 20 s (48 k-points, spin-polarised) on 4 vCPUs (AMD EPYC).", "r²SCAN single point, 9 runs: from 10 s (10 atoms, 144 k-points, spin-polarised, light settings) to 26 s (20 atoms, 72 k-points, spin-polarised, light settings) on 16 vCPUs (AMD EPYC), summing to 2.3 min.", "r²SCAN relaxation (10 atoms, 192 k-points, 5 steps): 14 s on 16 vCPUs (AMD EPYC).", "r²SCAN single point with band energies (10 atoms, 196 k-points, bands at 298 k-points): 15 s on 16 vCPUs (AMD EPYC).", "Together these used 47 vCPU-minutes."]}}